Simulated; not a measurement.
{"formula": "HfZr3O8", "space_group": "I-42m", "property": "core-level binding energy in X-ray photoemission", "of": {"line": "Zr 3d5/2"}, "method": {"name": "HSE06 without the valence electrons' spin–orbit coupling, with a core electron taken out of one atom in a supercell of 96 atoms, and the valence electrons relaxed (ΔSCF)", "program": "dft", "known_error": "In our tests without moments, this calculation in HSE06 put 15 measured lines of elements past Ti too low by 0.4 to 2.8 eV, so only differences between one element's crystals should be set against measurements."}, "notes": ["The hole leaves the supercell charged. The DFT code adds 0.40 eV for its periodic images, with the electrons' permittivity of 4.6 to 5.2 that it gives in r²SCAN.", "Counted from the valence band's top, an energy tells as much of that top as of the atom's charge, and a spectrum that is counted from the Fermi level would lie higher.", "The sites of Zr are numbered as the structure lists them, and a value without a site is the mean over its atoms.", "The energies are the calculation's own, with no measured line to set their scale. In the supercell, the DFT code's search for a lower state of the electrons was off. Satellites, vibrations and surfaces are left out.", "The remaining notes are on the crystal's structure and ground state.", "The gap in r²SCAN is typically 20 to 30% too narrow, by our tests."], "structure": {"cell": {"a": 5.084, "c": 10.444}, "sites": [["Hf", "2a", 0, 0, 0], ["Zr", "2b", 0, 0, 0.5], ["Zr", "4d", 0, 0.5, 0.25], ["O", "8i", 0.2487, 0.2487, 0.098], ["O", "8i", 0.2501, 0.2501, 0.8487]], "relaxed_in": "r²SCAN", "starting_structure": "an ordered model of a disordered alloy, made by putting other elements into a structure from the Materials Project or the Crystallography Open Database and relaxing it with the learned potential PET-OMat"}, "values": {"binding_energy_from_the_valence_band_top_eV": 177.95, "binding_energy_from_the_valence_band_top_by_site_eV": {"Zr1": 177.97, "Zr2": 177.94}, "counted_from": "the valence band's top"}, "ground_state": {"method": "r²SCAN", "program": "dft", "energy_above_hull_meV_per_atom": 32, "magnetic_order": "none"}, "notes_on_the_results": {"notes": ["The same calculation in plain r²SCAN gives a mean of 179.80 eV. Part of that difference is the core's own, and alike in all of the element's crystals."]}, "run_times": {"this_property": ["HSE06 single point (12 atoms, 72 k-points): 17 s on 16 vCPUs (AMD EPYC).", "r²SCAN DFPT permittivity and Born charges with their ground state (12 atoms, 75 k-points, further k-points of its own for the field's response): 16 s on 4 vCPUs (AMD EPYC).", "pydefect, image-charge correction: 2 s on 4 vCPUs (AMD EPYC).", "HSE06 ΔSCF core-level binding energy from a ground state and a spin-polarised core-hole run, 2 runs (96 atoms, 9 k-points): 23 to 24 min each on 32 vCPUs (AMD EPYC).", "r²SCAN single point (12 atoms, 72 k-points): 5 s on 4 vCPUs (AMD EPYC).", "r²SCAN ΔSCF core-level binding energy from a ground state and a spin-polarised core-hole run, 2 runs (96 atoms, 9 k-points): 1.7 to 1.9 min each on 16 vCPUs (AMD EPYC).", "Together these used 26 vCPU-hours."]}}